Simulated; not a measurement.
{"formula": "NbMnFeSn", "space_group": "F-43m", "property": "Mössbauer parameters", "of": {"nucleus": "119Sn"}, "method": {"name": "r²SCAN", "program": "dft", "known_error": "In our tests its isomer shifts missed 27 measured ones by 0.12 mm/s on average, and its splittings were typically a quarter off, and too large for tin(II)."}, "notes": ["The parameters are for atoms at rest. Velocities are for the γ ray of 23.87 keV. The splitting has the sign of eQVzz, for the excited level's tabulated quadrupole moment Q of −132 mb (Stone, IAEA, INDC(NDS)-0833, 2021).", "The hyperfine field rests on the calculated magnetic order, leaves out its orbital and dipolar parts, and isn't given as a value. At Sb in Pd₂MnSb it was 15% too large (Phys. Rev. C 13, OSTI 7362589).", "The isomer shift is against CaSnO₃ or SnO₂, from the density at the nucleus by a straight line that is fitted to the measured shifts of 27 sites. How well it ranks similar crystals hasn't been tested.", "Spin–orbit coupling is left out, which can move the gradients at and beside Sn. In our tests it moved some heavy elements' by next to nothing, and Bi's in Bi₂Se₃ by over half.", "The gradients are those of the magnetic state, whose order, uneven filling of the orbitals or slight distortion can give a site a gradient or an asymmetry that the structure's symmetry forbids.", "The remaining notes are on the crystal's structure and ground state.", "r²SCAN puts the magnetic metals Cr, Fe and Co too low in energy beside many of their compounds, so one that has been made can seem unstable, most of all where that element is among its competing phases.", "r²SCAN can give a metal moments that are too large, or that the real one lacks, and can choose the wrong order."], "caution": "The crystal's structure or ground state is in some doubt; see the notes after the results.", "structure": {"cell": {"a": 6.283}, "sites": [["Nb", "4a", 0, 0, 0], ["Mn", "4c", 0.25, 0.25, 0.25], ["Fe", "4d", 0.75, 0.75, 0.75], ["Sn", "4b", 0.5, 0.5, 0.5]], "relaxed_in": "r²SCAN", "starting_structure": "a calculated one from the Alexandria database"}, "values": {"sites": {"Sn": {"isomer_shift_mm_per_s": 1.22, "quadrupole_splitting_mm_per_s": -0.07, "Vzz_1e21_V_per_m2": 0.82, "asymmetry": 0, "Vzz_axis": "along ⟨100⟩", "contact_hyperfine_field_T": null}}}, "ground_state": {"method": "r²SCAN", "program": "dft", "energy_above_hull_meV_per_atom": 110, "magnetic_order": "antiferromagnetic"}, "notes_on_the_results": {"notes": ["At Sn the calculation gives a contact hyperfine field of zero.", "By Löwdin's projections, Sn's valence shell holds 1.29 s and 3.26 p electrons, of which the p orbital along the axis of Vzz holds 1.08 electrons, and the two across it 1.09 each on average. These counts move charge from anions to cations, so they compare only between sites with like neighbours, and to about 0.03 electron. In our tests an imbalance of under 0.2 electron followed the gradient poorly. In a few test crystals an s electron was worth about +3.6 mm/s of shift, and a p electron −0.4.", "The structure's symmetry would allow no gradient at Sn, but the magnetic order, or a distortion too slight to be shown, breaks that symmetry.", "The remaining notes are on the crystal's structure and ground state.", "In its magnetic order, a distortion strains the crystal by up to 0.8%, which is averaged out in the structure that is given."]}, "run_times": {"this_property": ["r²SCAN single point with electric field gradients, 2 runs (8 atoms, spin-polarised): 36 s (1,372 k-points) and 66 s (3,042 k-points) on 16 vCPUs (AMD EPYC).", "r²SCAN single point (8 atoms, 1,728 k-points, spin-polarised): 41 s on 16 vCPUs (AMD EPYC).", "Together these used 38 vCPU-minutes."]}}